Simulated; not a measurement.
{"formula": "Ba3(PSe4)(PO4)", "space_group": "P-1", "property": "electronic permittivity and Born charges", "method": {"name": "HSE06 perturbation theory, with the ions held, on the structure from r²SCAN", "program": "dft", "known_error": "In our tests of HSE06 on 19 crystals without moments, the electronic permittivity was typically 2% from the measured one, and at worst 35% too low."}, "notes": ["The indices and the reflectance, at normal incidence, hold well below the gap and above the vibrations, and the polarisability is by Clausius and Mossotti's relation. A single permittivity is a mean over directions, and the single index and the reflectance follow from the mean electronic permittivity. The principal indices are listed lowest first, and the birefringence is their spread.", "Tensors have x along a and y in the plane of a and b, and a Born tensor is that of the atom at its site's listed position, with a row for each direction of the field. An element's sites are numbered in the structure's order.", "The structure's stability wasn't tested in HSE06.", "The remaining notes are on the crystal's structure and ground state.", "The gap in r²SCAN is typically 20 to 30% too narrow, by our tests."], "values": {"electronic_permittivity": 4.23, "refractive_index": 2.06, "principal_refractive_indices": [2.001, 2.062, 2.107], "birefringence": 0.106, "reflectance_below_the_gap": 0.12, "electronic_polarisability_Å3_per_formula_unit": 37.2, "electronic_permittivity_tensor": [[4.02, 0.02, 0.06], [0.02, 4.43, -0.05], [0.06, -0.05, 4.25]], "born_charges_e": [{"site": "Ba1", "mean": 2.75, "tensor": [[2.86, 0.06, -0.12], [0.06, 2.7, 0.01], [-0.05, 0.04, 2.68]]}, {"site": "Ba2", "mean": 2.81, "tensor": [[2.47, -0.11, -0.14], [-0.31, 2.89, 0.07], [-0.08, 0.1, 3.07]]}, {"site": "Ba3", "mean": 2.84, "tensor": [[2.78, -0.03, 0.25], [0.02, 2.78, -0.14], [0.11, -0.15, 2.96]]}, {"site": "P1", "mean": 3.56, "tensor": [[3.62, -0.04, 0.17], [-0.05, 3.26, 0.03], [0.03, -0.07, 3.79]]}, {"site": "P2", "mean": 2.21, "tensor": [[1.74, -0.11, 0.14], [-0.12, 2.59, 0.06], [0.15, 0.2, 2.31]]}, {"site": "O1", "mean": -2.03, "tensor": [[-2.04, 0.34, 0.17], [0.33, -1.95, -0.25], [0.19, -0.22, -2.1]]}, {"site": "O2", "mean": -2.01, "tensor": [[-1.97, -0.42, -0.24], [-0.43, -2.28, -0.37], [-0.17, -0.41, -1.78]]}, {"site": "O3", "mean": -2.06, "tensor": [[-1.97, 0.38, -0.54], [0.35, -1.68, 0.43], [-0.58, 0.36, -2.53]]}, {"site": "O4", "mean": -2.01, "tensor": [[-1.94, -0.28, 0.34], [-0.22, -1.82, 0.22], [0.36, 0.31, -2.27]]}, {"site": "Se1", "mean": -1.67, "tensor": [[-1.35, 0.53, 0.07], [0.78, -2.39, -0.4], [0.14, -0.3, -1.27]]}, {"site": "Se2", "mean": -1.51, "tensor": [[-1.4, -0.29, -0.04], [-0.36, -1.81, 0.21], [-0.01, 0.19, -1.31]]}, {"site": "Se3", "mean": -1.34, "tensor": [[-1.55, -0.03, -0.12], [-0.03, -1.26, 0.06], [-0.18, 0.03, -1.21]]}, {"site": "Se4", "mean": -1.55, "tensor": [[-1.25, 0, 0.07], [-0.03, -1.05, 0.06], [0.1, -0.08, -2.35]]}]}, "structure": {"cell": {"a": 6.839, "b": 7.162, "c": 12.752, "alpha": 82.31, "beta": 78.7, "gamma": 80.82}, "sites": [["Ba", "2i", 0.0406, 0.1849, 0.351], ["Ba", "2i", 0.2914, 0.729, 0.1129], ["Ba", "2i", 0.3534, 0.3171, 0.623], ["P", "2i", 0.1395, 0.6951, 0.3859], ["P", "2i", 0.3939, 0.8032, 0.8077], ["O", "2i", 0.0474, 0.1729, 0.5624], ["O", "2i", 0.0697, 0.5594, 0.321], ["O", "2i", 0.2542, 0.5946, 0.4745], ["O", "2i", 0.2799, 0.8202, 0.3055], ["Se", "2i", 0.1996, 0.0564, 0.8663], ["Se", "2i", 0.2461, 0.5466, 0.8578], ["Se", "2i", 0.3418, 0.2337, 0.1119], ["Se", "2i", 0.466, 0.837, 0.6306]], "relaxed_in": "r²SCAN", "starting_structure": "a calculated one from the Materials Project"}, "ground_state": {"method": "r²SCAN", "program": "dft", "energy_above_hull_meV_per_atom": 0, "magnetic_order": "none"}, "notes_on_the_results": {"notes": ["The field's k-mesh was a little too coarse. So the response is corrected by two thirds of the change that r²SCAN shows from that mesh to a converged one, since HSE06's electronic permittivity changed by about that share in our tests. Uncorrected, its mean is 4.17."]}, "run_times": {"this_property": ["HSE06 single point (26 atoms, 12 k-points): 13 min on 16 vCPUs (Intel Xeon).", "HSE06 DFPT permittivity and Born charges with their ground state (26 atoms, 12 k-points): 2.9 h on 16 vCPUs (AMD EPYC).", "r²SCAN DFPT permittivity and Born charges with their ground state, 2 runs (26 atoms): 4.1 min (12 k-points) and 16 min (32 k-points, 192-point k-mesh for the field's response in a reduced basis) on 16 vCPUs.", "Together these used 55 vCPU-hours."]}}